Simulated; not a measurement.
{"subject": "Diffusion of one Mo adatom on W(110) with Pd in a quarter of its top layer", "series": ["Adatoms on W(110) with Pd in a quarter of its top layer, in which the adatom changes", "Mo adatoms on W(110), with a solute in a quarter of its top layer, in which the solute changes"], "substrate": "The cell has Pd₄W₆₀ and one adatom, in 10.95 × 10.95 Å at 109°, and is 22.2 Å high. It was cut from the bcc crystal (a = 3.162 Å in r²SCAN+rVV10), with close-packed rows along x, and its lowest 32 atoms are held. The added element's arrangement is a chosen model, p(2×2), and wasn't compared with others, such as mixed, clustered or misfitted ones. The clean slab was relaxed in each semilocal method, also from one random shake, which found nothing lower by over 0.02 eV. No other reconstruction was tried, whatever the real face does.", "method": {"r²SCAN+rVV10": "Plane-wave PAW in the DFT code, with a cutoff of 450 eV (the middle of a smooth one), 3 × 3 k-points centred on Γ, Gaussian smearing of 0.15 eV extrapolated to zero, and a dipole correction. Spin is collinear, with a free moment. Each site and saddle is converged to 0.03 eV/Å on DFT's own forces, and each saddle's DFT curvature along its path is negative or nearly zero, unless a doubt says otherwise. Forces had an SCF tolerance of 1e-6 eV an atom, which is looser than the default. Each energy had the default, and the program's search for lower electronic states.", "PBEsol": "Converged in the same way at its own lattice constant (-0.2%), with a cutoff of 420 eV. Its points began at r²SCAN+rVV10's, and it had no search of its own for other sites or paths.", "RPBE": "Converged in the same way at its own lattice constant (+1.1%), with a cutoff of 420 eV. Its points began at r²SCAN+rVV10's, and it had no search of its own for other sites or paths.", "search": "The learned potential PET-MAD-S v1.6.0 and then PET-OMAD-S v1.0.0, corrected to this case's 27 r²SCAN+rVV10 points, proposed the structures. From 14 unlike places it found 2 sites and traced 4 paths between sites, and 5 exchanges with one surface atom, of which DFT followed the lowest if it came within about 0.6 eV of the hops. Every energy here is DFT's, but which sites a saddle joins, and the stability of each point in other directions, rest on that corrected potential.", "left_out": "The energies have no zero-point or thermal part, and no spin–orbit coupling. The cell is neutral, and the surface has no defects but those named."}, "known_errors": ["No measurement on a strained, capped, alloyed or partly covered metal was compared. Against 87 measured barriers on flat faces, mostly of metals, r²SCAN+rVV10's median error is 26% (0.08 eV), more often too high than too low, which misses our mark of 20%. Between cases that share an adatom or a substrate and differ by over 0.1 eV, it has the right order in 169 of 186 pairs, with a mean error of 47% of the mean difference. The measurements have errors too, and those of different laboratories sometimes differ severalfold. On the 67 that all three have, the median errors are 25% in r²SCAN+rVV10, 26% in PBEsol and 19% in RPBE.", "Against 26 measured adsorption energies of metal atoms, nearly all on metals, r²SCAN+rVV10's median error is 26% (0.53 eV; always guessing the measured median gives 15%), and it binds too strongly in 21. That misses our mark of 10%.", "A harder search from other starts, begun on another potential, was made for 24 random cases of this sort. It changed none of 31 barriers by over 0.03 eV, and 2 more had a value in only one of the searches. Rearranged structures are only met by chance, and it met one over 0.1 eV below the usual search's lowest in 1 of those cases. In one its lowest site was 1.6 eV (20%) higher.", "In 15 random cases on flat metals, two more layers with a finer k-mesh and more vacuum changed barriers by a mean of 0.01 eV (2% of their mean size) and at most 0.03 eV, and adsorption energies by a mean of 0.04 eV (1% or less of their mean size) and at most 0.14 eV. In 1 case the larger cell gave no barrier. In one more the two cells' lowest sites were unlike structures, 2.8 eV apart.", "In 11 random cases on flat metals, a wider cell changed barriers by a mean of 0.01 eV (3% of their mean size) and at most 0.07 eV, and adsorption energies by a mean of 0.04 eV (1% of their mean size) and at most 0.11 eV. In one more the two cells' lowest sites were unlike structures, 1.1 eV apart."], "meanings": "An adsorption energy is from the clean slab and the free atom, and is negative where the atom binds. A barrier for hopping is the highest saddle on the lowest route that was found from the adatom's lowest site to a copy of it, less that site's energy. A structure counts as rearranged, and not as a site, if an atom of the slab has left its place, or if the adatom lies over 2 Å below where it would touch the slab from above (by covalent radii). In an exchange the adatom takes a surface atom's place, and that atom becomes the adatom. Its barrier also counts from the lowest site.", "energies_eV": {"barrier for hopping, in the easiest direction": {"r²SCAN+rVV10": 1.295, "PBEsol": 1.317, "RPBE": 1.344}, "barrier for exchange with a surface atom": {"r²SCAN+rVV10": 1.05, "PBEsol": 1.028, "RPBE": 0.891}, "adsorption energy": {"r²SCAN+rVV10": -5.107, "PBEsol": -6.141, "RPBE": -4.926}, "energy after an exchange, from the adatom's lowest site": {"r²SCAN+rVV10": -1.739}}, "agreement_between_methods": ["The barrier for hopping spans 0.049 eV among these 3 methods, or 4% of their mean size.", "The adsorption energy spans 1.215 eV among these 3 methods, or 23% of their mean size.", "Of the easiest hop and exchange, exchange is lower in r²SCAN+rVV10, PBEsol and RPBE.", "They agree on the sign of each energy that more than one of them gives."], "rates_per_second": {"about": "At 25, 100, 250 and 400 °C, for crossing one copy of that saddle from the site that its barrier counts from, by transition-state theory with no tunnelling or recrossing. Every method takes r²SCAN+rVV10's prefactors, which treat the adatom alone, on a held slab, as a quantum harmonic oscillator. The prefactors haven't been checked against measurements, and an error of 0.1 eV in a barrier changes a rate 49-fold at 25 °C and 5.6-fold at 400 °C.", "hopping, in the easiest direction": {"prefactor": "3.5e12, 3.5e12, 3.5e12, 3.4e12 (from vibrations of 2.5, 4.2 and 7.6 THz at the site, and 3.7 and 6.2 THz across the saddle)", "r²SCAN+rVV10": "4.5e-10, 1.1e-5, 1.2e0, 6.9e2", "PBEsol": "1.9e-10, 5.7e-6, 7.1e-1, 4.7e2", "RPBE": "6.7e-11, 2.5e-6, 3.9e-1, 3.0e2", "fastest_over_slowest": "6.7, 4.6, 3, 2.3"}, "exchange with a surface atom": {"prefactor": "3.5e12, 3.5e12, 3.5e12, 3.4e12 (assumed to be that for hopping in the easiest direction, so these rates may be tenfold off or more)", "r²SCAN+rVV10": "6.3e-6, 2.3e-2, 2.6e2, 4.7e4", "PBEsol": "1.5e-5, 4.5e-2, 4.3e2, 6.9e4", "RPBE": "3.1e-3, 3.2e0, 9.0e3, 7.3e5", "fastest_over_slowest": "4.9e2, 1.4e2, 34, 16"}}, "routes_in_r²SCAN+rVV10": {"barrier for hopping, in the easiest direction": "Routes of this height span the whole plane. On the corrected potential one of them has 2 moves, of 2.6 and 2.9 Å, and advances by (1.8, -5.2) Å.", "barrier for exchange with a surface atom": "On the corrected potential the Pd atom that is pushed out ends 3.3 Å from where the adatom was."}, "sites_and_saddles_in_r²SCAN+rVV10": {"lowest site": {"place": "a long bridge (the lattice's own site)", "nearest_neighbours_A": "2 W at 2.40, 1 W at 2.80", "height_over_the_clean_slab's_outermost_atom_A": 1.74, "most_displaced_atom_of_the_slab": "Pd, by 0.18 Å", "adatom's_Bader_charge_e": 0.01, "adatom's_Hirshfeld_moment_muB": 0.0, "change_in_the_work_function_eV": -0.44, "atoms_around_the_adatom_A": "Mo 0.00 0.00 0.00; W 0.98 1.23 -1.81; W -0.83 -1.33 -1.81; W -1.76 1.24 -1.79; Pd 1.91 -1.35 -1.56; W 0.08 -0.06 -3.98"}, "saddle of the hop": {"energy_over_the_lowest_site_eV": 1.295, "place": "a short bridge", "nearest_neighbours_A": "1 W at 2.29, 1 Pd at 2.47", "height_over_the_clean_slab's_outermost_atom_A": 1.78, "most_displaced_atom_of_the_slab": "Pd, by 0.27 Å", "adatom's_Bader_charge_e": 0.17, "adatom's_Hirshfeld_moment_muB": 0.77, "cell's_moment_muB": 0.85, "change_in_the_work_function_eV": -0.49, "adatom's_rough_share_of_the_motion_along_the_path": 0.88, "atoms_around_the_adatom_A": "Mo 0.00 0.00 0.00; W -1.37 0.15 -1.83; Pd 1.64 0.10 -1.84; W -0.41 -2.39 -1.81; W 0.45 2.54 -1.82; W 2.29 -2.56 -1.85; W -2.29 2.75 -1.86; W 0.44 -1.16 -4.01"}, "saddle of the exchange": {"energy_over_the_lowest_site_eV": 1.05, "nearest_neighbours_A": "1 W at 2.42, 1 Pd at 2.54, 1 W at 2.55, 1 W at 2.56", "height_over_the_clean_slab's_outermost_atom_A": 1.42, "most_displaced_atom_of_the_slab": "Pd, by 1.64 Å, with its neighbours 1 Mo at 2.54, 1 W at 2.59, 1 W at 2.61, 1 W at 2.66 Å", "adatom's_Bader_charge_e": 0.02, "adatom's_Hirshfeld_moment_muB": 0.0, "change_in_the_work_function_eV": -0.26, "adatom's_rough_share_of_the_motion_along_the_path": 0.36, "atoms_around_the_adatom_A": "Mo 0.00 0.00 0.00; W -1.05 -1.51 -1.57; Pd 1.49 2.05 -0.14; W -1.69 1.23 -1.46; W 1.74 -1.18 -1.46; W -0.03 -0.06 -3.65; W 0.03 3.71 -1.52; W 3.53 1.25 -1.53"}, "end of the exchange": {"energy_over_the_lowest_site_eV": -1.739, "nearest_neighbours_A": "1 Pd at 2.57, 2 W at 2.63, 2 W at 2.68, 1 W at 2.71, 1 W at 2.78, 3 W at 3.12", "height_over_the_clean_slab's_outermost_atom_A": -0.0, "most_displaced_atom_of_the_slab": "Pd, by 2.50 Å, with its neighbours 1 W at 2.55, 1 Mo at 2.57, 2 W at 2.86 Å", "place": "in the place of the atom that it pushed out", "adatom's_Bader_charge_e": 0.17, "adatom's_Hirshfeld_moment_muB": 0.0, "change_in_the_work_function_eV": -0.21, "atoms_around_the_adatom_A": "Mo 0.00 0.00 0.00; Pd 1.02 1.44 1.87; W 0.89 -2.47 -0.08; W -2.63 0.02 -0.08; W -0.79 2.57 -0.03; W 2.68 0.11 -0.03; W -0.87 -1.23 -2.25; W 0.98 1.38 -2.20; W -1.80 -2.55 -0.09; W -1.74 1.35 -2.21; W 1.85 -1.19 -2.21; W 1.96 2.78 -0.08"}, "other site 1": {"energy_over_the_lowest_site_eV": 0.183, "place": "a long bridge (the lattice's own site)", "nearest_neighbours_A": "1 W at 2.42, 1 Pd at 2.48, 2 W at 2.62", "height_over_the_clean_slab's_outermost_atom_A": 1.58, "most_displaced_atom_of_the_slab": "Pd, by 0.38 Å", "adatom's_Bader_charge_e": 0.06, "adatom's_Hirshfeld_moment_muB": 0.0, "change_in_the_work_function_eV": -0.45, "atoms_around_the_adatom_A": "Mo 0.00 0.00 0.00; W 1.00 1.42 -1.68; Pd -1.16 -1.64 -1.45; W 1.65 -1.27 -1.58; W -1.75 1.13 -1.58; W -0.05 -0.06 -3.78"}}, "clean_surface": {"work_function_eV": {"r²SCAN+rVV10": 4.87, "PBEsol": 4.83, "RPBE": 4.59}, "top_layer's_d_band_centre_from_the_Fermi_level_eV": {"r²SCAN+rVV10": {"Pd": -2.87, "W": -0.05}}}, "free_atom": {"moment_muB": {"r²SCAN+rVV10": 6.0, "PBEsol": 6.0, "RPBE": 6.0}}, "run_times": ["r²SCAN+rVV10 relaxation of a bulk metal in the DFT code (1 atoms): 9 s on 8 vCPUs (AMD EPYC).", "r²SCAN+rVV10 relaxation of a clean slab (64 atoms): 443 s on 16 vCPUs (AMD EPYC).", "search for sites and paths on the learned potential PET-MAD-S v1.6.0 (65 atoms): 326 s on 8 vCPUs (AMD EPYC).", "r²SCAN+rVV10 single points that steer the search in the DFT code, 8 runs (65 atoms): 128 to 1,309 s each on 16 vCPUs (AMD EPYC, AMD EPYC 9755, Intel Xeon).", "search for sites and paths on the learned potential PET-OMAD-S v1.0.0, corrected to the DFT points so far, 4 runs (65 atoms): 203 to 312 s each on 8 vCPUs (AMD EPYC).", "r²SCAN+rVV10 points that settle a minimum, and its search for lower states, in the DFT code, 3 runs (65 atoms): 449 to 606 s each on 16 vCPUs (AMD EPYC 9R45, Intel Xeon).", "r²SCAN+rVV10 points that settle a saddle, and its search for lower states, in the DFT code, 2 runs (65 atoms): 943 to 1,708 s each on 16 vCPUs (AMD EPYC, Intel Xeon).", "r²SCAN+rVV10 single point of a clean slab, with the search for lower states, in the DFT code (64 atoms): 928 s on 16 vCPUs (AMD EPYC 9755).", "r²SCAN+rVV10 states of a free atom in the DFT code (1 atoms): 25 s on 8 vCPUs (AMD EPYC).", "r²SCAN+rVV10 single points for the adatom's vibrations in the DFT code, 2 runs (65 atoms): 257 to 1,526 s each on 16 vCPUs (AMD EPYC 9755, Intel Xeon).", "PBEsol relaxation of a bulk metal in the DFT code (1 atoms): 8 s on 8 vCPUs (AMD EPYC).", "PBEsol relaxation of a clean slab, 2 runs (64 atoms): 37 to 796 s each on 16 vCPUs (Intel Xeon, Intel Xeon 6975P-C).", "PBEsol single point of a clean slab, with the search for lower states, in the DFT code (64 atoms): 587 s on 16 vCPUs (Intel Xeon Platinum 8488C).", "PBEsol states of a free atom in the DFT code (1 atoms): 10 s on 8 vCPUs (AMD EPYC).", "PBEsol points that settle a minimum, and its search for lower states, in the DFT code, 2 runs (65 atoms): 244 to 409 s each on 16 vCPUs (AMD EPYC, Intel Xeon).", "PBEsol points that settle a saddle, and its search for lower states, in the DFT code, 2 runs (65 atoms): 794 to 1,463 s each on 16 vCPUs (AMD EPYC 9755, Intel Xeon).", "RPBE relaxation of a bulk metal in the DFT code (1 atoms): 7 s on 8 vCPUs (AMD EPYC).", "RPBE relaxation of a clean slab, 2 runs (64 atoms): 51 to 484 s each on 16 vCPUs (AMD EPYC 9755, Intel Xeon).", "RPBE single point of a clean slab, with the search for lower states, in the DFT code (64 atoms): 269 s on 16 vCPUs (Intel Xeon).", "RPBE states of a free atom in the DFT code (1 atoms): 9 s on 8 vCPUs (AMD EPYC).", "RPBE points that settle a minimum, and its search for lower states, in the DFT code, 2 runs (65 atoms): 450 to 1,345 s each on 16 vCPUs (AMD EPYC, Intel Xeon).", "RPBE points that settle a saddle, and its search for lower states, in the DFT code, 2 runs (65 atoms): 467 to 1,913 s each on 16 vCPUs (AMD EPYC 9755, Intel Xeon)."]}